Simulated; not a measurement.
{"formula": "Sc2Zr2SbAs", "space_group": "I4mm", "property": "electric field gradients and quadrupole couplings", "method": {"name": "r²SCAN", "program": "dft", "known_error": "In our tests on 74 crystals, 83 quadrupole couplings of various elements lay typically 10% from the measured ones, and within 25% four times in five, though small ones can be far off."}, "notes": ["The gradients are for atoms at rest. Vzz is the tensor's principal value of largest size. A coupling is the size of eQVzz/h, for the isotope's tabulated quadrupole moment Q (Stone, IAEA, INDC(NDS)-0833, 2021). A site's number counts its element's sites in the structure's order.", "Spin–orbit coupling is left out, which can move the gradients at and beside Sb. In our tests it moved some heavy elements' by next to nothing, and Bi's in Bi₂Se₃ by over half."], "caution": "Some of these results are doubtful; see the notes after them.", "structure": {"cell": {"a": 4.063, "c": 15.611}, "sites": [["Sc", "2a", 0, 0, 0], ["Sc", "2a", 0, 0, 0.3547], ["Zr", "4b", 0, 0.5, 0.1682], ["Sb", "2a", 0, 0, 0.8141], ["As", "2a", 0, 0, 0.5331]], "relaxed_in": "r²SCAN", "starting_structure": "a calculated one from the Open Quantum Materials Database"}, "values": {"sites": {"Sc1": {"Vzz_1e21_V_per_m2": -3.67, "asymmetry": 0.0, "isotope": "45Sc", "quadrupole_coupling_size_MHz": 19.5, "highest_NQR_line_MHz": 4.18}, "Sc2": {"Vzz_1e21_V_per_m2": -2.25, "asymmetry": 0.0, "isotope": "45Sc", "quadrupole_coupling_size_MHz": 12.0, "highest_NQR_line_MHz": 2.57}, "Zr": {"Vzz_1e21_V_per_m2": -2.91, "asymmetry": 0.09, "isotope": "91Zr", "quadrupole_coupling_size_MHz": 12.4, "highest_NQR_line_MHz": 3.7}, "Sb": {"Vzz_1e21_V_per_m2": 1.92, "asymmetry": 0.0, "isotope": "121Sb", "quadrupole_coupling_size_MHz": 25.2, "highest_NQR_line_MHz": 7.55}, "As": {"Vzz_1e21_V_per_m2": -2.1, "asymmetry": 0.0, "Vzz_axis": "along c (towards a neighbouring Sc)", "isotope": "75As", "quadrupole_coupling_size_MHz": 15.8, "highest_NQR_line_MHz": 7.9}}}, "ground_state": {"method": "r²SCAN", "program": "dft", "energy_above_hull_meV_per_atom": 61, "magnetic_order": "none"}, "notes_on_the_results": {"notes": ["By Löwdin's projections, As's p orbital along the axis of Vzz holds 1.35 electrons, and the two across it 1.35 each on average. These counts move charge from anions to cations, so they compare only between sites with like neighbours, and to about 0.03 electron. In our tests an imbalance of under 0.2 electron followed the gradient poorly.", "At Sc1, Sc2, Zr and Sb, a coarser mesh of k-points may change the gradient by up to a quarter, or by 0.04 × 10²¹ V/m² where it is small."]}, "run_times": {"this_property": ["r²SCAN single point with electric field gradients (6 atoms, 3,087 k-points): 17 s on 16 vCPUs (Intel Xeon).", "r²SCAN single point with electric field gradients (6 atoms, 1,600 k-points): 64 s on 4 vCPUs (Intel Xeon).", "r²SCAN single point (6 atoms, 800 k-points): 42 s on 4 vCPUs (Intel Xeon).", "Together these used 12 vCPU-minutes."]}}